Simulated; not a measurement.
{"formula": "Cu2(PO4)F", "space_group": "C2/c", "property": "magnetic ground state among collinear orders", "method": {"name": "r²SCAN", "program": "dft", "known_error": "On insulators without a U in our tests, it told rightly whether a magnet has a net moment or is an antiferromagnet in 124 of 135, missed measured ordered moments by 0.4 μB on average, and gave an order to 9 of 22 that really have none. Its competing phases and elements may have used one too. Put on one zero, their energies agreed within 0.13 meV per atom in nine of ten, but about one magnetic run in fifty ended in another state."}, "notes": ["The moments are spins alone, and a site's is that within a sphere whose radius is about 0.4 of its atom's shortest bond.", "A label such as Cu1 counts that element's sites, in the structure's order."], "caution": "Some of these results are doubtful; see the notes after them.", "structure": {"cell": {"a": 12.71, "b": 6.179, "c": 10.051, "beta": 119.2}, "sites": [["Cu", "8f", 0.0618, 0.2422, 0.0026], ["Cu", "8f", 0.1524, 0.3832, 0.3489], ["P", "8f", 0.1717, 0.1082, 0.8013], ["O", "8f", 0.0769, 0.0738, 0.6349], ["O", "8f", 0.137, 0.3046, 0.8679], ["O", "8f", 0.1824, 0.0853, 0.402], ["O", "8f", 0.2041, 0.3466, 0.1889], ["F", "8f", 0.0256, 0.3794, 0.4042]], "relaxed_in": "r²SCAN", "starting_structure": "a measured one from the Crystallography Open Database"}, "values": {"magnetic_order": "antiferromagnetic", "kind_of_order_is_decided_in_this_method": true, "net_moment_μB_per_formula_unit": 0.0, "site_moments_μB": {"Cu1": [0.71, -0.71], "Cu2": [0.71, -0.71], "O1": [0.04, -0.04], "O2": [0.07, -0.07, 0.0], "O3": [0.05, -0.05]}, "list_of_orders": [{"order": "the ground state's order (spins opposed in all of the Cu1–Cu2 pairs at 3.21 Å, all of the Cu2–Cu2 pairs at 3.26 Å, half of the Cu1–Cu2 pairs at 3.29 Å and all at 3.79 Å)", "energy_meV_per_magnetic_atom": -12.0}, {"order": "spins opposed in all of the Cu1–Cu2 pairs at 3.21 Å, all of the Cu2–Cu2 pairs at 3.26 Å, all of the Cu1–Cu2 pairs at 3.29 Å and all at 3.79 Å", "energy_meV_per_magnetic_atom": -8.7}, {"order": "spins opposed in all of the Cu1–Cu2 pairs at 3.21 Å, none of the Cu2–Cu2 pairs at 3.26 Å, all of the Cu1–Cu2 pairs at 3.29 Å and all at 3.79 Å", "energy_meV_per_magnetic_atom": -7.8}, {"order": "parallel spins", "energy_meV_per_magnetic_atom": 0}]}, "ground_state": {"method": "r²SCAN", "program": "dft", "energy_above_hull_meV_per_atom": 0}, "notes_on_the_results": {"notes": ["By their coarse meshes of k-points, the list's energies can be several meV off.", "Spins are opposed in all of the Cu1–Cu2 pairs at 3.21 Å and in all of the Cu2–Cu2 pairs at 3.28 Å. The pairs that F bridges at over 140° are Cu–F–Cu at 3.79 Å (152°), all opposed.", "This is the lowest state found from 54 collinear starts. The list's distances and energies, per Cu, are from rougher runs with fewer k-points, on the structure relaxed from parallel spins. With the two compared states relaxed and with the full k-points, this state lies 13.2 meV per Cu below parallel spins. The list leaves out further states, from −6.7 up.", "Without a U, the gap in r²SCAN of a compound with moments on an open d shell can be several times too narrow."]}}